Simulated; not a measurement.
{"formula": "LaVN3", "space_group": "P1", "property": "second-order optical susceptibility", "method": {"name": "r²SCAN perturbation theory to third order, for the electrons at low frequency with the ions held", "program": "The DFT code, with our own scripts for the figures over directions", "known_error": "In our tests on CdTe, ZnGeP₂, GaAs and ZnO, whose gaps in r²SCAN are under 1.5 eV, the largest entries were 1.2, 1.2, 1.35 and 3.2 times those measured with infrared light (ZnO's by Zu et al., arXiv:2304.14532), and a smaller entry was far rougher."}, "notes": ["The response has local fields but no excitons, and keeps r²SCAN's own gap, which is about 0.9 eV on its k-mesh, though a mesh can miss the band edges.", "d is half of χ⁽²⁾, in Voigt's notation with x along a, y along b and z normal to both. Symmetry, and Kleinman's at low frequency, gives the entries that aren't listed, and all change sign in the inverted crystal.", "A powder's d is Kurtz and Perry's root mean square over orientations, which ignores phase matching. The largest d is a size, without its sign."], "structure": {"cell": {"a": 3.616, "b": 5.977, "c": 6.25, "alpha": 106.29, "beta": 96, "gamma": 91}, "sites": [["La", "1a", 0, 0, 0], ["La", "1a", 0.0647, 0.5448, 0.4575], ["V", "1a", 0.5254, 0.5002, 0.9764], ["V", "1a", 0.5897, 0.0312, 0.479], ["N", "1a", -0.0029, 0.4365, 0.036], ["N", "1a", 0.1209, 0.048, 0.6126], ["N", "1a", 0.4158, 0.1611, 0.7761], ["N", "1a", 0.5198, 0.6774, 0.8028], ["N", "1a", 0.5505, 0.7415, 0.2881], ["N", "1a", 0.5533, 0.2165, 0.3125]], "relaxed_in": "r²SCAN", "starting_structure": "a calculated one from the Materials Project"}, "values": {"powder_d_pm_per_V": 71.6, "largest_d_with_pump_and_harmonic_polarised_alike_pm_per_V": 148, "light_polarised_for_that_d": "at θ = 41° from z and φ = 4° from x", "d_pm_per_V": {"d33": 73.8, "d31": 66.0, "d32": -57.0, "d13": 39.8, "d11": 22.9, "d16": -15.1, "d14": 14.0, "d12": 13.2, "d22": -12.9, "d23": 5.44}, "refractive_indices_for_light_polarised": {"at θ = 47° from z and φ = −107° from x": 2.983, "at θ = 66° from z and φ = 139° from x": 3.241, "at θ = 53° from z and φ = 30° from x": 3.424}, "miller_ratio_pm_per_V": 0.087}, "ground_state": {"method": "r²SCAN", "program": "dft", "energy_above_hull_meV_per_atom": 52, "magnetic_order": "none"}, "notes_on_the_results": {"notes": ["Miller's ratio is the powder's d over the cube of the mean linear susceptibility. The run bounds its own numerical error at 0.14 pm/V in an entry of d.", "The remaining notes are on the crystal's structure and ground state.", "At its size, the gap in r²SCAN is typically 20 to 40% too narrow, by our tests, and can be under half the real one."]}, "run_times": {"this_property": ["r²SCAN DFPT Raman tensors and χ⁽²⁾ with their ground state (10 atoms, 112 k-points, further k-points of its own for the field's response): 2.3 min on 16 vCPUs (AMD EPYC)."]}}